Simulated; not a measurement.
{"formula": "Na2Cu4S3", "space_group": "C2/m", "property": "band gap under pressure", "method": {"name": "r²SCAN, from cells of slightly less and more volume with the shape and atoms relaxed, at 0 K", "program": "dft", "known_error": "In our tests of r²SCAN on nine mostly stiff crystals without moments, the gap's dE/d ln V was on average 1.0 eV from the measured one and its dE/dP 7 meV per GPa, though a soft crystal's error per GPa can be many times that."}, "notes": ["The remaining notes are on the crystal's structure and ground state.", "r²SCAN puts Cu's and Ag's filled d levels too high, so such a compound's gap is typically 0.6 to 1.1 eV too narrow, and can close."], "caution": "Some of these results are doubtful; see the notes after them.", "structure": {"cell": {"a": 15.959, "b": 3.798, "c": 10.198, "beta": 107.92}, "sites": [["Na", "4i", 0.1688, 0, 0.3423], ["Na", "4i", 0.3122, 0, 0.1573], ["Cu", "4i", 0.0896, 0, 0.0079], ["Cu", "4i", 0.0863, 0, 0.5869], ["Cu", "4i", 0.475, 0, 0.8676], ["Cu", "4i", 0.4843, 0, 0.6178], ["S", "4i", 0.0282, 0, 0.7722], ["S", "4i", 0.3355, 0, 0.8859], ["S", "4i", 0.3509, 0, 0.4554]], "relaxed_in": "r²SCAN", "starting_structure": "a measured one from the Crystallography Open Database"}, "values": {"gap_slope_with_pressure_meV_per_GPa": 14.2, "gap_slope_with_log_volume_eV": -0.77, "least_direct_gap_slope_with_log_volume_eV": -0.77, "hydrostatic_bulk_modulus_GPa": 54.4}, "ground_state": {"method": "r²SCAN", "program": "dft", "energy_above_hull_meV_per_atom": 19, "band_gap_eV": 0.13, "magnetic_order": "none"}, "notes_on_the_results": {"notes": ["With 1% less and more volume (steps of 0.01 in ln V), and the shape and atoms relaxed, the pressure changes by +0.56 and −0.53 GPa, which is a bulk modulus of 54.4 GPa. Each 1% of volume changes a by 0.52%, b by 0.19% and c by 0.27%, and the angles too.", "The r²SCAN gap changes by +8 meV when squeezed and by −8 meV when stretched, so dE/d ln V is −0.77 eV and dE/dP is 14.2 meV per GPa.", "The gap stays direct, so the least direct gap has nearly the same slope.", "A slope of under 1 eV in the volume is within the method's error, so even its sign is unsure."]}, "run_times": {"this_property": ["r²SCAN relaxation in a fixed cell, 7 runs (18 atoms, 120 k-points): from 12 s (1 step) to 21 s (4 steps) on 16 vCPUs, summing to 2.0 min.", "r²SCAN single point with band energies, 3 runs (18 atoms, 96 k-points, bands at 139 k-points): 13 to 18 s each on 16 vCPUs (AMD EPYC), summing to 45 s.", "Together these used 44 vCPU-minutes."]}}